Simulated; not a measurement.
{"material": "amorphous SrO on 4H-SiC", "family": "amorphous insulators on GaN and silicon carbide", "design": {"channel": "4H-SiC", "host": "Sr", "guest": null, "share": 0.1, "nitrogen": 0}, "what": "one periodic stack of amorphous SrO and 4H-SiC(0001), with two interfaces", "formula": "Sr47C120H24O59Si120", "method": "Quenched from the melt with the learned potential PET-MAD, and partly relaxed in r²SCAN with the channel's inner planes held. The barriers use this stack's line-up, HSE06 edges for the channel, and dielectric-dependent PBE0 edges for the vibrating glass. The channel is two mirrored halves, whose backs are capped with hydrogen and face each other across a gap.", "check_against_measurements": {"summary": "Barriers for holes were compared with 18 photoemission values from three groups, mostly of simple oxides on GaN. A change of insulator within one group's values was 0.63 eV off, against 1.03 eV for predicting no change, but among the metal oxides alone it was hardly better than predicting no change. Barriers for electrons failed the same check (1.6 eV off, no better than no change), and oxynitrides, the interface's own dipole and the other properties are unchecked.", "properties": {"barrier for holes": {"bar": "missed, with an error in a change of 0.63 eV, where 0.5 was allowed and predicting no change gives 1.03", "least_change_taken_as_resolved": "0.65 eV"}}, "failed": {"barrier for electrons": "an error in a change of 1.63 eV, against a bar of 0.50 and 1.60 for predicting no change"}}, "caveats": ["The hybrid's gaps of these glasses can miss those of real films by about 2 eV either way. Silica's is 9.9 eV against a measured 8.9 (Afanas'ev and Stesmans, 2000), and MgO's barriers on GaN are 2.3 eV for holes and 0.1 for electrons, against a measured 1.2 and 2.8 (Supardan and colleagues, 2019)."], "caution": "Some of these results are doubtful; see the notes after them.", "quench_ps": 13.8, "barriers_ev": {"electrons": -0.161, "holes": 1.149}, "r2scan_gap_at_one_k_point_ev": 1.292, "largest_force_left_ev_angstrom": 0.073, "structure_from_learned_potential": {"lattice_angstrom": [[9.228, 5.328, 0.0], [-9.228, 5.328, 0.0], [0.0, 0.0, 51.28]], "sites_fractional": [["Si", 0.0151, 0.5053, 0.535], ["Si", 0.1705, 0.8383, 0.5365], ["Si", 0.9978, 0.0042, 0.5359], ["Si", 0.1647, 0.3331, 0.5261], ["Si", 0.3346, 0.671, 0.5261], ["Si", 0.3351, 0.1676, 0.5359], ["Si", 0.4929, 0.4969, 0.5357], ["Si", 0.6684, 0.8289, 0.5363], ["Si", 0.5025, 0.003, 0.5373], ["Si", 0.6696, 0.3385, 0.5361], ["Si", 0.8355, 0.6661, 0.5366], ["Si", 0.8352, 0.1726, 0.536], ["C", 0.1697, 0.6738, 0.5209], ["C", 0.3363, 0.002, 0.5232], ["C", 0.1683, 0.1676, 0.522], ["C", 0.3318, 0.5016, 0.5206], ["C", 0.5042, 0.8363, 0.5228], ["C", 0.4999, 0.3348, 0.5229], ["C", 0.6652, 0.6623, 0.5231], ["C", 0.8312, 0.0014, 0.5231], ["C", 0.6669, 0.1688, 0.5233], ["C", 0.8417, 0.5022, 0.5235], ["C", 0.0018, 0.8369, 0.5236], ["C", 0.9999, 0.3346, 0.5209], ["Si", 0.166, 0.6684, 0.4843], ["Si", 0.3344, 0.0009, 0.4862], ["Si", 0.1667, 0.1655, 0.4847], ["Si", 0.334, 0.5003, 0.4835], ["Si", 0.5018, 0.8353, 0.485], ["Si", 0.5009, 0.3336, 0.486], ["Si", 0.6673, 0.6657, 0.4862], ["Si", 0.8324, 0.9995, 0.4862], ["Si", 0.666, 0.1669, 0.4863], ["Si", 0.8345, 0.5004, 0.4863], ["Si", 0.9998, 0.8339, 0.4864], ["Si", 0.9983, 0.3329, 0.4843], ["C", 0.1667, 0.5, 0.4731], ["C", 0.3333, 0.8333, 0.4731], ["C", 0.1667, 1.0, 0.4731], ["C", 0.3333, 0.3333, 0.4731], ["C", 0.5, 0.6667, 0.4731], ["C", 0.5, 0.1667, 0.4731], ["C", 0.6667, 0.5, 0.4731], ["C", 0.8333, 0.8333, 0.4731], ["C", 0.6667, 1.0, 0.4731], ["C", 0.8333, 0.3333, 0.4731], ["C", 0.0, 0.6667, 0.4731], ["C", 0.0, 0.1667, 0.4731], ["Si", 0.1667, 0.5, 0.4362], ["Si", 0.3333, 0.8333, 0.4362], ["Si", 0.1667, 1.0, 0.4362], ["Si", 0.3333, 0.3333, 0.4362], ["Si", 0.5, 0.6667, 0.4362], ["Si", 0.5, 0.1667, 0.4362], ["Si", 0.6667, 0.5, 0.4362], ["Si", 0.8333, 0.8333, 0.4362], ["Si", 0.6667, 1.0, 0.4362], ["Si", 0.8333, 0.3333, 0.4362], ["Si", 0.0, 0.6667, 0.4362], ["Si", 0.0, 0.1667, 0.4362], ["C", 0.1667, 0.6667, 0.4239], ["C", 0.3333, 0.0, 0.4239], ["C", 0.1667, 0.1667, 0.4239], ["C", 0.3333, 0.5, 0.4239], ["C", 0.5, 0.8333, 0.4239], ["C", 0.5, 0.3333, 0.4239], ["C", 0.6667, 0.6667, 0.4239], ["C", 0.8333, 0.0, 0.4239], ["C", 0.6667, 0.1667, 0.4239], ["C", 0.8333, 0.5, 0.4239], ["C", 0.0, 0.8333, 0.4239], ["C", 0.0, 0.3333, 0.4239], ["Si", 0.1667, 0.6667, 0.3871], ["Si", 0.3333, 0.0, 0.3871], ["Si", 0.1667, 0.1667, 0.3871], ["Si", 0.3333, 0.5, 0.3871], ["Si", 0.5, 0.8333, 0.3871], ["Si", 0.5, 0.3333, 0.3871], ["Si", 0.6667, 0.6667, 0.3871], ["Si", 0.8333, 0.0, 0.3871], ["Si", 0.6667, 0.1667, 0.3871], ["Si", 0.8333, 0.5, 0.3871], ["Si", 0.0, 0.8333, 0.3871], ["Si", 0.0, 0.3333, 0.3871], ["C", 1.0, 0.5, 0.3749], ["C", 0.1667, 0.8333, 0.3749], ["C", 0.0, 0.0, 0.3749], ["C", 0.1667, 0.3333, 0.3749], ["C", 0.3333, 0.6667, 0.3749], ["C", 0.3333, 0.1667, 0.3749], ["C", 0.5, 0.5, 0.3749], ["C", 0.6667, 0.8333, 0.3749], ["C", 0.5, 1.0, 0.3749], ["C", 0.6667, 0.3333, 0.3749], ["C", 0.8333, 0.6667, 0.3749], ["C", 0.8333, 0.1667, 0.3749], ["Si", 1.0, 0.5, 0.338], ["Si", 0.1667, 0.8333, 0.338], ["Si", 0.0, 0.0, 0.338], ["Si", 0.1667, 0.3333, 0.338], ["Si", 0.3333, 0.6667, 0.338], ["Si", 0.3333, 0.1667, 0.338], ["Si", 0.5, 0.5, 0.338], ["Si", 0.6667, 0.8333, 0.338], ["Si", 0.5, 1.0, 0.338], ["Si", 0.6667, 0.3333, 0.338], ["Si", 0.8333, 0.6667, 0.338], ["Si", 0.8333, 0.1667, 0.338], ["C", 0.1667, 0.6667, 0.3257], ["C", 0.3333, 0.0, 0.3257], ["C", 0.1667, 0.1667, 0.3257], ["C", 0.3333, 0.5, 0.3257], ["C", 0.5, 0.8333, 0.3257], ["C", 0.5, 0.3333, 0.3257], ["C", 0.6667, 0.6667, 0.3257], ["C", 0.8333, 0.0, 0.3257], ["C", 0.6667, 0.1667, 0.3257], ["C", 0.8333, 0.5, 0.3257], ["C", 0.0, 0.8333, 0.3257], ["C", 0.0, 0.3333, 0.3257], ["H", 0.1667, 0.6667, 0.3048], ["H", 0.3333, 0.0, 0.3048], ["H", 0.1667, 0.1667, 0.3048], ["H", 0.3333, 0.5, 0.3048], ["H", 0.5, 0.8333, 0.3048], ["H", 0.5, 0.3333, 0.3048], ["H", 0.6667, 0.6667, 0.3048], ["H", 0.8333, 0.0, 0.3048], ["H", 0.6667, 0.1667, 0.3048], ["H", 0.8333, 0.5, 0.3048], ["H", 0.0, 0.8333, 0.3048], ["H", 0.0, 0.3333, 0.3048], ["Si", 0.0, 0.5011, 0.9977], ["Si", 0.1696, 0.8375, 0.9969], ["Si", 0.0016, 0.0136, 0.9994], ["Si", 0.171, 0.3354, 0.9988], ["Si", 0.3419, 0.6712, 0.9983], ["Si", 0.3335, 0.173, 0.9978], ["Si", 0.5046, 0.5019, 0.0091], ["Si", 0.6679, 0.8329, 0.9989], ["Si", 0.5017, 0.0009, 0.9977], ["Si", 0.669, 0.3362, 0.9981], ["Si", 0.8366, 0.6678, 0.9971], ["Si", 0.8326, 0.1667, 0.0079], ["C", 0.1697, 0.668, 0.0103], ["C", 0.3357, 0.0044, 0.0104], ["C", 0.1701, 0.1721, 0.0125], ["C", 0.3359, 0.5022, 0.0125], ["C", 0.5034, 0.8363, 0.0118], ["C", 0.503, 0.3335, 0.0126], ["C", 0.672, 0.6695, 0.0124], ["C", 0.8311, 0.9991, 0.0134], ["C", 0.6661, 0.1691, 0.012], ["C", 0.8351, 0.502, 0.0112], ["C", 0.0011, 0.839, 0.01], ["C", 0.0025, 0.3348, 0.0117], ["Si", 0.1672, 0.6679, 0.0478], ["Si", 0.3327, 0.9999, 0.0478], ["Si", 0.1675, 0.167, 0.0488], ["Si", 0.3327, 0.5004, 0.0498], ["Si", 0.4999, 0.8341, 0.0485], ["Si", 0.5003, 0.3321, 0.0497], ["Si", 0.6688, 0.6681, 0.0497], ["Si", 0.8327, 0.999, 0.05], ["Si", 0.6656, 0.1669, 0.0495], ["Si", 0.8343, 0.5012, 0.0482], ["Si", 0.001, 0.8343, 0.0477], ["Si", 0.0011, 0.3343, 0.0494], ["C", 0.1667, 0.5, 0.0613], ["C", 0.3333, 0.8333, 0.0613], ["C", 0.1667, 1.0, 0.0613], ["C", 0.3333, 0.3333, 0.0613], ["C", 0.5, 0.6667, 0.0613], ["C", 0.5, 0.1667, 0.0613], ["C", 0.6667, 0.5, 0.0613], ["C", 0.8333, 0.8333, 0.0613], ["C", 0.6667, 1.0, 0.0613], ["C", 0.8333, 0.3333, 0.0613], ["C", 0.0, 0.6667, 0.0613], ["C", 0.0, 0.1667, 0.0613], ["Si", 0.1667, 0.5, 0.0982], ["Si", 0.3333, 0.8333, 0.0982], ["Si", 0.1667, 1.0, 0.0982], ["Si", 0.3333, 0.3333, 0.0982], ["Si", 0.5, 0.6667, 0.0982], ["Si", 0.5, 0.1667, 0.0982], ["Si", 0.6667, 0.5, 0.0982], ["Si", 0.8333, 0.8333, 0.0982], ["Si", 0.6667, 1.0, 0.0982], ["Si", 0.8333, 0.3333, 0.0982], ["Si", 0.0, 0.6667, 0.0982], ["Si", 0.0, 0.1667, 0.0982], ["C", 0.1667, 0.6667, 0.1105], ["C", 0.3333, 0.0, 0.1105], ["C", 0.1667, 0.1667, 0.1105], ["C", 0.3333, 0.5, 0.1105], ["C", 0.5, 0.8333, 0.1105], ["C", 0.5, 0.3333, 0.1105], ["C", 0.6667, 0.6667, 0.1105], ["C", 0.8333, 0.0, 0.1105], ["C", 0.6667, 0.1667, 0.1105], ["C", 0.8333, 0.5, 0.1105], ["C", 0.0, 0.8333, 0.1105], ["C", 0.0, 0.3333, 0.1105], ["Si", 0.1667, 0.6667, 0.1473], ["Si", 0.3333, 0.0, 0.1473], ["Si", 0.1667, 0.1667, 0.1473], ["Si", 0.3333, 0.5, 0.1473], ["Si", 0.5, 0.8333, 0.1473], ["Si", 0.5, 0.3333, 0.1473], ["Si", 0.6667, 0.6667, 0.1473], ["Si", 0.8333, 0.0, 0.1473], ["Si", 0.6667, 0.1667, 0.1473], ["Si", 0.8333, 0.5, 0.1473], ["Si", 0.0, 0.8333, 0.1473], ["Si", 0.0, 0.3333, 0.1473], ["C", 1.0, 0.5, 0.1595], ["C", 0.1667, 0.8333, 0.1595], ["C", 0.0, 0.0, 0.1595], ["C", 0.1667, 0.3333, 0.1595], ["C", 0.3333, 0.6667, 0.1595], ["C", 0.3333, 0.1667, 0.1595], ["C", 0.5, 0.5, 0.1595], ["C", 0.6667, 0.8333, 0.1595], ["C", 0.5, 1.0, 0.1595], ["C", 0.6667, 0.3333, 0.1595], ["C", 0.8333, 0.6667, 0.1595], ["C", 0.8333, 0.1667, 0.1595], ["Si", 1.0, 0.5, 0.1964], ["Si", 0.1667, 0.8333, 0.1964], ["Si", 0.0, 0.0, 0.1964], ["Si", 0.1667, 0.3333, 0.1964], ["Si", 0.3333, 0.6667, 0.1964], ["Si", 0.3333, 0.1667, 0.1964], ["Si", 0.5, 0.5, 0.1964], ["Si", 0.6667, 0.8333, 0.1964], ["Si", 0.5, 1.0, 0.1964], ["Si", 0.6667, 0.3333, 0.1964], ["Si", 0.8333, 0.6667, 0.1964], ["Si", 0.8333, 0.1667, 0.1964], ["C", 0.1667, 0.6667, 0.2087], ["C", 0.3333, 0.0, 0.2087], ["C", 0.1667, 0.1667, 0.2087], ["C", 0.3333, 0.5, 0.2087], ["C", 0.5, 0.8333, 0.2087], ["C", 0.5, 0.3333, 0.2087], ["C", 0.6667, 0.6667, 0.2087], ["C", 0.8333, 0.0, 0.2087], ["C", 0.6667, 0.1667, 0.2087], ["C", 0.8333, 0.5, 0.2087], ["C", 0.0, 0.8333, 0.2087], ["C", 0.0, 0.3333, 0.2087], ["H", 0.1667, 0.6667, 0.2296], ["H", 0.3333, 0.0, 0.2296], ["H", 0.1667, 0.1667, 0.2296], ["H", 0.3333, 0.5, 0.2296], ["H", 0.5, 0.8333, 0.2296], ["H", 0.5, 0.3333, 0.2296], ["H", 0.6667, 0.6667, 0.2296], ["H", 0.8333, 0.0, 0.2296], ["H", 0.6667, 0.1667, 0.2296], ["H", 0.8333, 0.5, 0.2296], ["H", 0.0, 0.8333, 0.2296], ["H", 0.0, 0.3333, 0.2296], ["O", 0.1433, 0.5346, 0.788], ["O", 0.516, 0.0077, 0.9666], ["Sr", 0.4319, 0.3981, 0.7107], ["Sr", 0.5785, 0.8008, 0.7102], ["O", 0.8163, 0.0701, 0.9088], ["Sr", 0.0089, 0.0989, 0.7098], ["O", 0.3403, 0.2033, 0.9671], ["O", 0.0591, 0.9339, 0.846], ["O", 0.098, 0.719, 0.7351], ["O", 0.7349, 0.0432, 0.8441], ["O", 0.3268, 0.7596, 0.8448], ["Sr", 0.6585, 0.4239, 0.6551], ["O", 0.4815, 0.1815, 0.6783], ["O", 0.8567, 0.2048, 0.5666], ["Sr", 0.8578, 0.6687, 0.7115], ["O", 0.9918, 0.4844, 0.9664], ["O", 0.504, 0.9917, 0.5688], ["O", 0.6691, 0.3492, 0.5675], ["O", 0.6578, 0.8154, 0.5674], ["O", 0.9727, 0.4456, 0.8478], ["Sr", 0.3636, 0.5899, 0.652], ["Sr", 0.5895, 0.8954, 0.9352], ["O", 0.4053, 0.5654, 0.9064], ["Sr", 0.4854, 0.2093, 0.7671], ["Sr", 0.0345, 0.0887, 0.8792], ["Sr", 0.1785, 0.5012, 0.8758], ["O", 0.8999, 0.4663, 0.6808], ["O", 0.8503, 0.6614, 0.6278], ["Sr", 0.2175, 0.1494, 0.8177], ["O", 0.5322, 0.7973, 0.6236], ["Sr", 0.0018, 0.8914, 0.9421], ["O", 0.1666, 0.017, 0.9068], ["Sr", 0.2413, 0.9069, 0.8752], ["O", 0.6537, 0.323, 0.9672], ["O", 0.8354, 0.6646, 0.5681], ["Sr", 0.9532, 0.2738, 0.6523], ["Sr", 0.329, 0.7592, 0.7616], ["Sr", 0.3079, 0.7149, 0.5897], ["O", 0.59, 0.6575, 0.8481], ["Sr", 0.8039, 0.4737, 0.9353], ["Sr", 0.2008, 0.664, 0.9371], ["O", 0.373, 0.5735, 0.7328], ["Sr", 0.9182, 0.2522, 0.8182], ["Sr", 0.3881, 0.5765, 0.8176], ["O", 0.027, 0.0913, 0.6263], ["O", 0.406, 0.3849, 0.7887], ["Sr", 0.885, 0.4384, 0.5957], ["Sr", 0.5464, 0.8259, 0.8733], ["Sr", 0.4113, 0.4756, 0.9482], ["Sr", 0.7896, 0.2656, 0.8813], ["Sr", 0.5296, 0.9781, 0.8139], ["Sr", 0.0609, 0.9058, 0.7655], ["Sr", 0.5016, 0.1898, 0.5972], ["Sr", 0.1884, 0.3423, 0.7634], ["Sr", 0.4222, 0.1113, 0.933], ["O", 0.4432, 0.485, 0.5657], ["Sr", 0.0664, 0.6804, 0.6558], ["O", 0.1806, 0.3568, 0.9678], ["Sr", 0.2955, 0.959, 0.7069], ["O", 0.3646, 0.6656, 0.9672], ["O", 0.4309, 0.349, 0.6242], ["Sr", 0.245, 0.1732, 0.656], ["O", 0.0003, 0.4384, 0.9109], ["O", 0.0057, 0.0277, 0.5669], ["O", 0.3087, 0.9817, 0.7899], ["O", 0.8306, 0.6614, 0.9657], ["O", 0.3196, 0.1636, 0.567], ["Sr", 0.5535, 0.9989, 0.6564], ["O", 0.1699, 0.8381, 0.9651], ["Sr", 0.1369, 0.519, 0.7092], ["O", 0.2447, 0.1556, 0.7324], ["O", 0.0116, 0.1083, 0.7901], ["Sr", 0.8977, 0.4769, 0.7668], ["O", 0.7163, 0.2166, 0.6252], ["O", 0.6084, 0.3269, 0.9021], ["O", 0.7773, 0.0448, 0.678], ["O", 0.0705, 0.5154, 0.5646], ["O", 0.6267, 0.6166, 0.6823], ["O", 0.3901, 0.8768, 0.907], ["O", 0.9917, 0.0514, 0.9694], ["Sr", 0.0107, 0.8576, 0.5951], ["Sr", 0.4855, 0.4433, 0.8766], ["Sr", 0.7686, 0.0403, 0.7624], ["Sr", 0.727, 0.0142, 0.5964], ["O", 0.6838, 0.825, 0.9683], ["O", 0.0576, 0.9051, 0.6789], ["O", 0.5347, 0.9932, 0.7317], ["O", 0.6741, 0.4378, 0.7379], ["Sr", 0.8149, 0.8336, 0.8252], ["Sr", 0.6238, 0.6093, 0.5973], ["Sr", 0.0822, 0.6686, 0.8219], ["O", 0.8182, 0.8604, 0.7343], ["O", 0.9543, 0.2817, 0.7334], ["O", 0.1408, 0.5496, 0.6248], ["O", 0.2278, 0.3165, 0.8542], ["Sr", 0.7205, 0.2394, 0.7104], ["O", 0.177, 0.8255, 0.5677], ["Sr", 0.1908, 0.2593, 0.5907], ["O", 0.7172, 0.2118, 0.7872], ["Sr", 0.8383, 0.8605, 0.6555], ["Sr", 0.6326, 0.6144, 0.769], ["Sr", 0.9606, 0.2474, 0.9435], ["O", 0.5613, 0.7989, 0.7883], ["O", 0.1901, 0.3426, 0.6788], ["O", 0.8781, 0.6881, 0.7901], ["O", 0.3259, 0.7645, 0.6782]]}, "structure_after_r2scan": {"lattice_angstrom": [[9.228, 5.328, 0.0], [-9.228, 5.328, 0.0], [0.0, 0.0, 51.28]], "sites_fractional": [["Si", 0.01, 0.502, 0.535], ["Si", 0.1689, 0.8358, 0.5368], ["Si", 0.9956, 0.0001, 0.5361], ["Si", 0.1626, 0.3313, 0.526], ["Si", 0.333, 0.6688, 0.5253], ["Si", 0.3328, 0.1651, 0.5356], ["Si", 0.4897, 0.4943, 0.5355], ["Si", 0.6659, 0.8256, 0.5361], ["Si", 0.5005, 0.9993, 0.5369], ["Si", 0.6664, 0.3348, 0.5365], ["Si", 0.832, 0.6633, 0.5362], ["Si", 0.8328, 0.1685, 0.5363], ["C", 0.1673, 0.6707, 0.5212], ["C", 0.3342, 0.9995, 0.5232], ["C", 0.1656, 0.1654, 0.5222], ["C", 0.3299, 0.4995, 0.5202], ["C", 0.5025, 0.8338, 0.5225], ["C", 0.4981, 0.3328, 0.523], ["C", 0.6625, 0.6598, 0.5229], ["C", 0.8296, 0.9986, 0.5233], ["C", 0.6655, 0.1666, 0.5235], ["C", 0.8379, 0.4992, 0.5236], ["C", 0.0001, 0.8338, 0.5237], ["C", 0.9973, 0.3319, 0.5212], ["Si", 0.1657, 0.6682, 0.4844], ["Si", 0.3341, 0.0005, 0.4863], ["Si", 0.1661, 0.1653, 0.4848], ["Si", 0.3338, 0.4999, 0.4832], ["Si", 0.5016, 0.835, 0.4849], ["Si", 0.5009, 0.3333, 0.4862], ["Si", 0.6669, 0.6651, 0.4862], ["Si", 0.8322, 0.999, 0.4863], ["Si", 0.6658, 0.1665, 0.4865], ["Si", 0.8338, 0.4997, 0.4864], ["Si", 0.9997, 0.8335, 0.4865], ["Si", 0.9978, 0.3323, 0.4844], ["C", 0.1667, 0.5, 0.4731], ["C", 0.3333, 0.8333, 0.4731], ["C", 0.1667, 1.0, 0.4731], ["C", 0.3333, 0.3333, 0.4731], ["C", 0.5, 0.6667, 0.4731], ["C", 0.5, 0.1667, 0.4731], ["C", 0.6667, 0.5, 0.4731], ["C", 0.8333, 0.8333, 0.4731], ["C", 0.6667, 1.0, 0.4731], ["C", 0.8333, 0.3333, 0.4731], ["C", 0.0, 0.6667, 0.4731], ["C", 0.0, 0.1667, 0.4731], ["Si", 0.1667, 0.5, 0.4362], ["Si", 0.3333, 0.8333, 0.4362], ["Si", 0.1667, 1.0, 0.4362], ["Si", 0.3333, 0.3333, 0.4362], ["Si", 0.5, 0.6667, 0.4362], ["Si", 0.5, 0.1667, 0.4362], ["Si", 0.6667, 0.5, 0.4362], ["Si", 0.8333, 0.8333, 0.4362], ["Si", 0.6667, 1.0, 0.4362], ["Si", 0.8333, 0.3333, 0.4362], ["Si", 0.0, 0.6667, 0.4362], ["Si", 0.0, 0.1667, 0.4362], ["C", 0.1667, 0.6667, 0.4239], ["C", 0.3333, 0.0, 0.4239], ["C", 0.1667, 0.1667, 0.4239], ["C", 0.3333, 0.5, 0.4239], ["C", 0.5, 0.8333, 0.4239], ["C", 0.5, 0.3333, 0.4239], ["C", 0.6667, 0.6667, 0.4239], ["C", 0.8333, 0.0, 0.4239], ["C", 0.6667, 0.1667, 0.4239], ["C", 0.8333, 0.5, 0.4239], ["C", 0.0, 0.8333, 0.4239], ["C", 0.0, 0.3333, 0.4239], ["Si", 0.1667, 0.6667, 0.3871], ["Si", 0.3333, 0.0, 0.3871], ["Si", 0.1667, 0.1667, 0.3871], ["Si", 0.3333, 0.5, 0.3871], ["Si", 0.5, 0.8333, 0.3871], ["Si", 0.5, 0.3333, 0.3871], ["Si", 0.6667, 0.6667, 0.3871], ["Si", 0.8333, 0.0, 0.3871], ["Si", 0.6667, 0.1667, 0.3871], ["Si", 0.8333, 0.5, 0.3871], ["Si", 0.0, 0.8333, 0.3871], ["Si", 0.0, 0.3333, 0.3871], ["C", 1.0, 0.5, 0.3749], ["C", 0.1667, 0.8333, 0.3749], ["C", 0.0, 0.0, 0.3749], ["C", 0.1667, 0.3333, 0.3749], ["C", 0.3333, 0.6667, 0.3749], ["C", 0.3333, 0.1667, 0.3749], ["C", 0.5, 0.5, 0.3749], ["C", 0.6667, 0.8333, 0.3749], ["C", 0.5, 1.0, 0.3749], ["C", 0.6667, 0.3333, 0.3749], ["C", 0.8333, 0.6667, 0.3749], ["C", 0.8333, 0.1667, 0.3749], ["Si", 1.0, 0.5, 0.338], ["Si", 0.1667, 0.8333, 0.338], ["Si", 0.0, 0.0, 0.338], ["Si", 0.1667, 0.3333, 0.338], ["Si", 0.3333, 0.6667, 0.338], ["Si", 0.3333, 0.1667, 0.338], ["Si", 0.5, 0.5, 0.338], ["Si", 0.6667, 0.8333, 0.338], ["Si", 0.5, 1.0, 0.338], ["Si", 0.6667, 0.3333, 0.338], ["Si", 0.8333, 0.6667, 0.338], ["Si", 0.8333, 0.1667, 0.338], ["C", 0.1667, 0.6667, 0.3257], ["C", 0.3333, 0.0, 0.3257], ["C", 0.1667, 0.1667, 0.3257], ["C", 0.3333, 0.5, 0.3257], ["C", 0.5, 0.8333, 0.3257], ["C", 0.5, 0.3333, 0.3257], ["C", 0.6667, 0.6667, 0.3257], ["C", 0.8333, 0.0, 0.3257], ["C", 0.6667, 0.1667, 0.3257], ["C", 0.8333, 0.5, 0.3257], ["C", 0.0, 0.8333, 0.3257], ["C", 0.0, 0.3333, 0.3257], ["H", 0.1667, 0.6667, 0.3048], ["H", 0.3333, 0.0, 0.3048], ["H", 0.1667, 0.1667, 0.3048], ["H", 0.3333, 0.5, 0.3048], ["H", 0.5, 0.8333, 0.3048], ["H", 0.5, 0.3333, 0.3048], ["H", 0.6667, 0.6667, 0.3048], ["H", 0.8333, 0.0, 0.3048], ["H", 0.6667, 0.1667, 0.3048], ["H", 0.8333, 0.5, 0.3048], ["H", 0.0, 0.8333, 0.3048], ["H", 0.0, 0.3333, 0.3048], ["Si", 0.9972, 0.4986, 0.998], ["Si", 0.1674, 0.836, 0.9965], ["Si", 0.0021, 0.0126, 0.9995], ["Si", 0.1687, 0.3334, 0.9991], ["Si", 0.3421, 0.6699, 0.9981], ["Si", 0.333, 0.1723, 0.998], ["Si", 0.5031, 0.5008, 0.0087], ["Si", 0.6692, 0.8335, 0.9991], ["Si", 0.5005, 0.9993, 0.9978], ["Si", 0.6681, 0.3338, 0.9988], ["Si", 0.8324, 0.6626, 0.9975], ["Si", 0.8317, 0.1656, 0.0082], ["C", 0.169, 0.6669, 0.0098], ["C", 0.3343, 0.0029, 0.0102], ["C", 0.1697, 0.1708, 0.0127], ["C", 0.3344, 0.5007, 0.0125], ["C", 0.5031, 0.8353, 0.0117], ["C", 0.5019, 0.333, 0.0127], ["C", 0.67, 0.6681, 0.0124], ["C", 0.8318, 0.999, 0.0135], ["C", 0.665, 0.1666, 0.0123], ["C", 0.8339, 0.5, 0.0118], ["C", 0.9987, 0.8363, 0.0098], ["C", 0.0012, 0.3337, 0.012], ["Si", 0.1673, 0.6679, 0.0475], ["Si", 0.3324, 0.9996, 0.0476], ["Si", 0.1674, 0.1669, 0.0488], ["Si", 0.3328, 0.5, 0.0497], ["Si", 0.4999, 0.8339, 0.0483], ["Si", 0.5003, 0.3324, 0.0497], ["Si", 0.6682, 0.6677, 0.0496], ["Si", 0.8327, 0.9991, 0.05], ["Si", 0.6656, 0.1664, 0.0496], ["Si", 0.834, 0.5008, 0.0483], ["Si", 0.0007, 0.8338, 0.0475], ["Si", 0.0007, 0.3338, 0.0495], ["C", 0.1667, 0.5, 0.0613], ["C", 0.3333, 0.8333, 0.0613], ["C", 0.1667, 1.0, 0.0613], ["C", 0.3333, 0.3333, 0.0613], ["C", 0.5, 0.6667, 0.0613], ["C", 0.5, 0.1667, 0.0613], ["C", 0.6667, 0.5, 0.0613], ["C", 0.8333, 0.8333, 0.0613], ["C", 0.6667, 1.0, 0.0613], ["C", 0.8333, 0.3333, 0.0613], ["C", 0.0, 0.6667, 0.0613], ["C", 0.0, 0.1667, 0.0613], ["Si", 0.1667, 0.5, 0.0982], ["Si", 0.3333, 0.8333, 0.0982], ["Si", 0.1667, 1.0, 0.0982], ["Si", 0.3333, 0.3333, 0.0982], ["Si", 0.5, 0.6667, 0.0982], ["Si", 0.5, 0.1667, 0.0982], ["Si", 0.6667, 0.5, 0.0982], ["Si", 0.8333, 0.8333, 0.0982], ["Si", 0.6667, 1.0, 0.0982], ["Si", 0.8333, 0.3333, 0.0982], ["Si", 0.0, 0.6667, 0.0982], ["Si", 0.0, 0.1667, 0.0982], ["C", 0.1667, 0.6667, 0.1105], ["C", 0.3333, 0.0, 0.1105], ["C", 0.1667, 0.1667, 0.1105], ["C", 0.3333, 0.5, 0.1105], ["C", 0.5, 0.8333, 0.1105], ["C", 0.5, 0.3333, 0.1105], ["C", 0.6667, 0.6667, 0.1105], ["C", 0.8333, 0.0, 0.1105], ["C", 0.6667, 0.1667, 0.1105], ["C", 0.8333, 0.5, 0.1105], ["C", 0.0, 0.8333, 0.1105], ["C", 0.0, 0.3333, 0.1105], ["Si", 0.1667, 0.6667, 0.1473], ["Si", 0.3333, 0.0, 0.1473], ["Si", 0.1667, 0.1667, 0.1473], ["Si", 0.3333, 0.5, 0.1473], ["Si", 0.5, 0.8333, 0.1473], ["Si", 0.5, 0.3333, 0.1473], ["Si", 0.6667, 0.6667, 0.1473], ["Si", 0.8333, 0.0, 0.1473], ["Si", 0.6667, 0.1667, 0.1473], ["Si", 0.8333, 0.5, 0.1473], ["Si", 0.0, 0.8333, 0.1473], ["Si", 0.0, 0.3333, 0.1473], ["C", 1.0, 0.5, 0.1595], ["C", 0.1667, 0.8333, 0.1595], ["C", 0.0, 0.0, 0.1595], ["C", 0.1667, 0.3333, 0.1595], ["C", 0.3333, 0.6667, 0.1595], ["C", 0.3333, 0.1667, 0.1595], ["C", 0.5, 0.5, 0.1595], ["C", 0.6667, 0.8333, 0.1595], ["C", 0.5, 1.0, 0.1595], ["C", 0.6667, 0.3333, 0.1595], ["C", 0.8333, 0.6667, 0.1595], ["C", 0.8333, 0.1667, 0.1595], ["Si", 1.0, 0.5, 0.1964], ["Si", 0.1667, 0.8333, 0.1964], ["Si", 0.0, 0.0, 0.1964], ["Si", 0.1667, 0.3333, 0.1964], ["Si", 0.3333, 0.6667, 0.1964], ["Si", 0.3333, 0.1667, 0.1964], ["Si", 0.5, 0.5, 0.1964], ["Si", 0.6667, 0.8333, 0.1964], ["Si", 0.5, 1.0, 0.1964], ["Si", 0.6667, 0.3333, 0.1964], ["Si", 0.8333, 0.6667, 0.1964], ["Si", 0.8333, 0.1667, 0.1964], ["C", 0.1667, 0.6667, 0.2087], ["C", 0.3333, 0.0, 0.2087], ["C", 0.1667, 0.1667, 0.2087], ["C", 0.3333, 0.5, 0.2087], ["C", 0.5, 0.8333, 0.2087], ["C", 0.5, 0.3333, 0.2087], ["C", 0.6667, 0.6667, 0.2087], ["C", 0.8333, 0.0, 0.2087], ["C", 0.6667, 0.1667, 0.2087], ["C", 0.8333, 0.5, 0.2087], ["C", 0.0, 0.8333, 0.2087], ["C", 0.0, 0.3333, 0.2087], ["H", 0.1667, 0.6667, 0.2296], ["H", 0.3333, 0.0, 0.2296], ["H", 0.1667, 0.1667, 0.2296], ["H", 0.3333, 0.5, 0.2296], ["H", 0.5, 0.8333, 0.2296], ["H", 0.5, 0.3333, 0.2296], ["H", 0.6667, 0.6667, 0.2296], ["H", 0.8333, 0.0, 0.2296], ["H", 0.6667, 0.1667, 0.2296], ["H", 0.8333, 0.5, 0.2296], ["H", 0.0, 0.8333, 0.2296], ["H", 0.0, 0.3333, 0.2296], ["O", 0.1017, 0.4732, 0.7876], ["O", 0.5116, 0.0022, 0.9666], ["Sr", 0.391, 0.3393, 0.711], ["Sr", 0.5381, 0.7438, 0.7089], ["O", 0.8141, 0.0507, 0.9103], ["Sr", 0.965, 0.035, 0.7108], ["O", 0.3397, 0.2036, 0.9673], ["O", 0.0197, 0.888, 0.8482], ["O", 0.0613, 0.6632, 0.7349], ["O", 0.6632, 0.0075, 0.8472], ["O", 0.2773, 0.6942, 0.8463], ["Sr", 0.621, 0.3688, 0.6552], ["O", 0.4472, 0.1311, 0.6795], ["O", 0.8527, 0.1952, 0.5673], ["Sr", 0.8202, 0.6129, 0.7113], ["O", 0.9836, 0.477, 0.9669], ["O", 0.5022, 0.9839, 0.5684], ["O", 0.6628, 0.341, 0.568], ["O", 0.6524, 0.8076, 0.5671], ["O", 0.9343, 0.3816, 0.8481], ["Sr", 0.3352, 0.5418, 0.6511], ["Sr", 0.5769, 0.8822, 0.936], ["O", 0.3824, 0.5312, 0.9054], ["Sr", 0.4407, 0.1572, 0.768], ["Sr", 0.0132, 0.0542, 0.8807], ["Sr", 0.1463, 0.4547, 0.8761], ["O", 0.8668, 0.413, 0.6804], ["O", 0.8296, 0.6222, 0.6272], ["Sr", 0.1766, 0.0936, 0.8187], ["O", 0.5192, 0.7545, 0.6238], ["Sr", 0.9673, 0.8707, 0.9431], ["O", 0.14, 0.9763, 0.9076], ["Sr", 0.2015, 0.8555, 0.876], ["O", 0.6512, 0.3147, 0.9682], ["O", 0.827, 0.659, 0.5676], ["Sr", 0.9105, 0.2167, 0.6542], ["Sr", 0.2919, 0.6874, 0.7602], ["Sr", 0.2896, 0.6851, 0.5892], ["O", 0.5592, 0.6114, 0.8477], ["Sr", 0.7884, 0.4542, 0.9348], ["Sr", 0.1867, 0.6453, 0.9381], ["O", 0.3317, 0.5153, 0.7324], ["Sr", 0.8566, 0.1838, 0.8188], ["Sr", 0.3517, 0.5137, 0.8183], ["O", 0.9847, 0.043, 0.6267], ["O", 0.3657, 0.3308, 0.7884], ["Sr", 0.8744, 0.4143, 0.5964], ["Sr", 0.5012, 0.7724, 0.8735], ["Sr", 0.4028, 0.4574, 0.9481], ["Sr", 0.7523, 0.2181, 0.8822], ["Sr", 0.4732, 0.9172, 0.8142], ["Sr", 0.0283, 0.8478, 0.7662], ["Sr", 0.4879, 0.1667, 0.596], ["Sr", 0.14, 0.2771, 0.7644], ["Sr", 0.3843, 0.0748, 0.9337], ["O", 0.4341, 0.4813, 0.5654], ["Sr", 0.0353, 0.6329, 0.6559], ["O", 0.1755, 0.3556, 0.9681], ["Sr", 0.2584, 0.9001, 0.7073], ["O", 0.3674, 0.6631, 0.967], ["O", 0.3827, 0.2924, 0.6251], ["Sr", 0.2024, 0.118, 0.6566], ["O", 0.9816, 0.4209, 0.9116], ["O", 0.0024, 0.0178, 0.5672], ["O", 0.265, 0.9407, 0.793], ["O", 0.8177, 0.646, 0.9662], ["O", 0.3156, 0.1599, 0.5667], ["Sr", 0.5181, 0.9465, 0.6557], ["O", 0.1636, 0.8362, 0.9648], ["Sr", 0.0922, 0.4525, 0.709], ["O", 0.2013, 0.0956, 0.7339], ["O", 0.962, 0.0449, 0.7921], ["Sr", 0.8556, 0.412, 0.766], ["O", 0.6897, 0.1792, 0.626], ["O", 0.5844, 0.2955, 0.9035], ["O", 0.7359, 0.9895, 0.6788], ["O", 0.0593, 0.5098, 0.5649], ["O", 0.5897, 0.5613, 0.6816], ["O", 0.368, 0.8462, 0.9074], ["O", 0.995, 0.0509, 0.9695], ["Sr", 0.9971, 0.8398, 0.5951], ["Sr", 0.4606, 0.4009, 0.8769], ["Sr", 0.716, 0.9734, 0.7628], ["Sr", 0.7228, 0.9994, 0.5966], ["O", 0.6925, 0.8313, 0.9685], ["O", 0.0172, 0.8513, 0.6797], ["O", 0.4918, 0.9292, 0.7317], ["O", 0.6333, 0.3815, 0.7379], ["Sr", 0.7876, 0.7691, 0.825], ["Sr", 0.6184, 0.6011, 0.5962], ["Sr", 0.041, 0.5974, 0.8216], ["O", 0.7719, 0.7972, 0.7348], ["O", 0.9122, 0.2252, 0.734], ["O", 0.1267, 0.5195, 0.6236], ["O", 0.2086, 0.2742, 0.8551], ["Sr", 0.6725, 0.1774, 0.711], ["O", 0.1747, 0.8207, 0.5682], ["Sr", 0.1805, 0.239, 0.5923], ["O", 0.6699, 0.1515, 0.7863], ["Sr", 0.797, 0.8054, 0.655], ["Sr", 0.5957, 0.5615, 0.7683], ["Sr", 0.9524, 0.2366, 0.9443], ["O", 0.5147, 0.74, 0.7879], ["O", 0.1481, 0.2855, 0.6797], ["O", 0.8421, 0.6299, 0.7909], ["O", 0.3, 0.7199, 0.677]]}, "definitions": "The barrier for holes is the channel's valence edge less the insulator's, and that for electrons is the insulator's conduction edge less the channel's. By our own rule, the glass's valence edge passes over one filled level for every 20 anions, which in oxides usually puts it 0.2 to 0.7 eV under the highest, and with nitrogen can put it further. Its conduction edge passes over up to as many empty levels that are spread over fewer than ten atoms.", "notes_on_the_results": {"known_limit": "Against 12 measured cases on GaN and SiC, ten of this method's conduction edges were within about 0.8 eV, as often high as low. MgO's was about 3 eV too low, and that of an oxide of Al and Ti 1.5 eV too high. So a change in the barrier for electrons between insulators was no better than predicting none. "}, "run_times": ["r²SCAN and HSE06 on the channel's crystal (8 atoms): 8 s on 16 vCPUs (Intel Xeon).", "melt, quench and vibrations of the glass with PET-MAD, 6 runs (100 atoms): 852 to 1,405 s each on 4 vCPUs (AMD EPYC, Intel Xeon).", "r²SCAN relaxation of the glass in the DFT code, 6 runs (100 atoms): 129 to 1,080 s each on 16 vCPUs (AMD EPYC, Intel Xeon).", "levels of the glass in the DFT code, once with HSE06 and twice with dielectric-dependent PBE0, 6 runs (100 atoms): 289 to 394 s each on 16 vCPUs (AMD EPYC, Intel Xeon).", "melt and quench of the insulator on the channel with PET-MAD, 10 runs (274 atoms): 671 to 1,560 s each on 16 vCPUs (AMD EPYC, Intel Xeon).", "r²SCAN relaxation of the stack in the DFT code, 10 runs (370 atoms): 240 to 787 s each on 16 vCPUs (AMD EPYC, Intel Xeon)."]}